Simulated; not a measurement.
{"molecule": "CuCl(C2H4)", "what": "The cross section and rate for the ionisation of chloro(ethylene)copper by electrons, with its polarisability, in the gas", "formula": "C2H4ClCu", "ligands": {"C2H4": "ethylene"}, "about": "Each species is calculated as one molecule in vacuum, in its lowest form found. Molecules are chosen to fill series, and some have never been made.", "series": ["The ions of MCl(C2H4), in the gas", "The ions of Cu(C2H4)X, in the gas", "The ions of CuClL (L neutral), in the gas"], "method": {"structure": "The lowest form found of the neutral, a singlet, from starts that the learned potential OrbMol-v2 proposed. It was relaxed in ωB97X-D3(BJ), in PySCF.", "cross_section": "The binary-encounter-Bethe (BEB) model of Kim and Rudd (Phys. Rev. A 50, 3954), a formula with no fitted constant, on the binding and kinetic energies of Hartree–Fock orbitals from PySCF 2.15.1. Those are in def2-TZVP. The level with the largest share (85%) of the orbital that ωB97X-D3(BJ)'s ion lacks is moved to ωB97M-V's vertical ionisation energy, as is any that lies above that, and the others keep Hartree–Fock's energies, which are often too deep. The rates depend strongly on those levels, so they're rougher than the peak. It's the total over all the ions that a collision gives, but leaves out excitation followed by autoionisation. Orbitals of like energies are listed together. Atoms beyond Ne have that basis uncontracted, and SBKJC core potentials, after Huo and Kim (Chem. Phys. Lett. 319, 576). Ionisation from those cores is left out.", "on_G₀W₀'s_levels": "The same sum, on ωB97X-D3(BJ)'s orbitals in that basis, with their binding energies from PySCF's G₀W₀ (density-fitted, by analytic continuation), and with no level moved. Each estimates a band of the photoelectron spectrum, without spin–orbit coupling, though beyond about 20 eV a real band often breaks up into satellites. Levels that DFT puts deeper than 40 eV only keep DFT's energies, and are marked so. A level's make-up is Löwdin's, in the free atoms' orbitals.", "dipole_and_polarisability": "ωB97M-V without its VV10 term, in PySCF, with all electrons in x2c-TZVPPall and diffuse functions. The polarisability is the electronic part alone, from the dipole in small static fields."}, "checks_against_measurements": ["On 1 measured peak cross section of a transition metal's compound, BEB on Hartree–Fock's levels is off by 0.30 Å² (2.0%), but that is too few to judge. BEB on G₀W₀'s levels is off by 9.7%.", "The rates, and the cross sections away from the peak, aren't checked.", "On 23 measured first photoelectron bands of transition metals' compounds (mostly closed shells), G₀W₀ is off by a mean of 0.25 eV (2.6%) and at most 0.7 eV, which passes the limit of 5% that was set beforehand. Their deeper levels aren't checked.", "On 16 measured polarisabilities (of hydrides, halides, three metallocenes and OsO4), ωB97M-V is off by a mean of 0.31 Å³ (3.6%), which passes the limit of 6% that was set beforehand, as do its trends. It had no case like this one, so this counts as unchecked."], "vertical_ionisation_energy_eV": {"ωB97M-V": 9.51, "PBE0-D3(BJ)": 9.4, "r²SCAN-D4": 9.33, "B2GP-PLYP-D3(BJ)": 9.53, "CCSD(T)": 9.76}, "Hartree–Fock_orbitals_[binding_eV,kinetic_eV,electrons]": [[10.2, 37.4, 4, "moved to the ionisation energy"], [10.8, 61.4, 2], [12.3, 76.9, 2], [14.2, 232.2, 4], [14.5, 246.5, 4], [14.8, 148.4, 2], [15.7, 46.3, 2], [18.0, 42.6, 2], [19.4, 30.0, 2], [23.5, 35.7, 2], [26.7, 16.0, 2], [30.2, 40.4, 2], [92.9, 137.4, 6], [141.6, 72.2, 2], [307.6, 435.9, 4]], "BEB_cross_section_Å²": {"10 eV": 0.128, "12 eV": 0.77, "15 eV": 1.9, "20 eV": 3.9, "30 eV": 6.98, "50 eV": 9.9, "70 eV": 10.8, "100 eV": 10.8, "200 eV": 9.18, "500 eV": 5.86, "1000 eV": 3.71}, "its_peak": {"eV": 84, "Å²": 10.9}, "BEB_rate_coefficient_for_Maxwellian_electrons_m³_per_s": {"kT = 2 eV": {"value": 3.6e-16, "with_the_methods'_highest_and_lowest_ionisation_energies": [3.2e-16, 4e-16]}, "kT = 3 eV": {"value": 2.6e-15, "with_the_methods'_highest_and_lowest_ionisation_energies": [2.4e-15, 2.8e-15]}, "kT = 5 eV": {"value": 1.5e-14, "with_the_methods'_highest_and_lowest_ionisation_energies": [1.4e-14, 1.6e-14]}, "kT = 10 eV": {"value": 7.4e-14, "with_the_methods'_highest_and_lowest_ionisation_energies": [7.1e-14, 7.5e-14]}}, "on_G₀W₀'s_levels": {"G₀W₀_levels_[binding_eV,kinetic_eV,electrons,make-up]": [[9.6, 71.8, 2, "82% Cl 3p"], [9.7, 58.4, 2, "83% Cl 3p"], [9.9, 128.4, 2, "42% Cl 3p, 42% Cu 3d"], [10.8, 212.0, 2, "79% Cu 3d"], [10.8, 258.8, 2, "98% Cu 3d"], [11.2, 203.6, 4, "80% Cu 3d"], [11.4, 139.1, 2, "48% Cu 3d, 27% Cl 3p"], [13.3, 70.2, 2, "61% C 2p, 21% Cu 3d"], [14.6, 32.5, 2, "51% C 2p, 46% H 1s"], [16.5, 39.5, 2, "66% C 2p, 25% H 1s"], [17.9, 28.0, 2, "66% C 2p, 27% H 1s"], [21.2, 36.3, 2, "35% C 2s, 35% H 1s"], [22.8, 16.1, 2, "93% Cl 3s"], [26.3, 41.0, 2, "64% C 2s, 20% H 1s"], [79.8, 137.2, 6, "100% Cu 3p", "DFT's"], [123.6, 72.0, 2, "99% Cu 3s", "DFT's"], [281.3, 435.4, 4, "99% C 1s", "DFT's"]], "BEB_cross_section_Å²": {"10 eV": 0.0601, "12 eV": 0.639, "15 eV": 1.8, "20 eV": 3.9, "30 eV": 7.29, "50 eV": 10.5, "70 eV": 11.5, "100 eV": 11.8, "200 eV": 10.2, "500 eV": 6.66, "1000 eV": 4.24}, "its_peak": {"eV": 92, "Å²": 11.8}, "BEB_rate_coefficient_for_Maxwellian_electrons_m³_per_s": {"kT = 2 eV": 3.1e-16, "kT = 3 eV": 2.4e-15, "kT = 5 eV": 1.5e-14, "kT = 10 eV": 7.6e-14}, "agreement": "Its first level, at 9.64 eV, is 1% above ωB97M-V's vertical ionisation energy without its spin–orbit shift. Its peak is 8% above that on Hartree–Fock's levels, and its rate at kT = 3 eV is 7% below theirs."}, "in_ωB97M-V": {"dipole_moment_D": 6.43, "mean_polarisability_Å³": 9.44}, "atoms_in_ωB97X-D3(BJ)_Å": "Cu 0.000 0.000 0.000; Cl 1.121 -1.057 1.420; C -0.971 0.468 -1.758; C -1.115 1.496 -0.877; H -1.730 -0.301 -1.855; H -0.186 0.476 -2.508; H -1.997 1.579 -0.249; H -0.446 2.351 -0.894", "run_times": ["ωB97X-D3(BJ) relaxations of a neutral species, with its vibrations, and its single points in four functionals and with spin–orbit coupling, and its ions at that structure, its Hartree–Fock orbitals and its dipole in small fields, in PySCF (8 atoms): 561 s on 4 vCPUs (AMD EPYC).", "ωB97X-D3(BJ) single points of a neutral and its cation, with the neutral's Hartree–Fock orbitals and G0W0 levels, in PySCF (8 atoms): 70 s on 4 vCPUs (Intel Xeon)."]}